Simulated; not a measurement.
{"material": "amorphous SiO₂/largely crystalline HfO₂ with an oxide layer of 50% Ac and 50% Zr", "family": "dipole layers between amorphous silica and largely crystalline hafnia", "design": {"dopant": "Zr", "codopant": "Ac", "share": 50}, "added_cations_1e14_per_cm2": {"Ac": 3.63, "Zr": 3.63}, "method": "Learned potentials made this structure. NEP89 quenched the two films, and PET-MAD relaxed them, and then, with every mass set to 25 u, melted the middle of the stack at 5000 K, held it at 3200 K for 4.5 ps, cooled it to 1400 K in 9 ps and then to 100 K, and relaxed it. r²SCAN at 500 eV (PAW, Γ point, dipole correction) then relaxed it for up to 12 steps, towards 0.12 eV/Å. Atoms tagged 0 stayed where the potentials put them, and those tagged 2 moved as one body. The undoped stacks' and crystalline oxides' values were calculated beforehand in the DFT code, with the same PAW files. A threshold shift is the vacuum step of a blank, which is the same stack with a layer of HfO₂, less this stack's.", "check_against_measurements": "This method missed its check: for six elements, differences between mean shifts were 0.32 V off, where 0.25 was allowed and predicting no change gives 0.44. That supports a large change's direction, and not its size. The other quantities are unchecked. No measured shift was compared for Ac. No measured shift was compared for Zr.", "limits": "There is no silicon channel, gate metal or fixed charge, and the layer was put at the interface by hand. The potentials have no explicit long-range electrostatics. PET-MAD's energies favour large dipoles more than r²SCAN's do, so it probably exaggerates differences between layers. The slab's free faces can set its gap. The melt's height is fixed by an assumed volume for each oxide, which the added thickness mostly repeats.", "note": "This is one small glass. Its step scatters from glass to glass by 0.6 to 1.2 V, depending on the layer, so only the mean of many is a prediction. A state's shares are as the DFT code divides it among the atoms, and another division would give other shares.", "zero_of_the_shifts": "The blank only adds HfO₂ to HfO₂, which should shift nothing, yet its vacuum step lies 0.26 ± 0.05 V from that of the stack with no layer, for an unknown cause. So the zero of these shifts is unsure by about that much, and those from the blank were mostly more negative than the measured ones.", "threshold_shift_of_all_cells_V": {"mean": -0.488, "standard_error": 0.071, "cells": 126, "mean_from_the_stack_with_no_layer": -0.225}, "r2SCAN": {"vacuum_step_hafnia_less_silica_eV": -1.288, "slab_gap_eV": 4.478, "highest_filled_state_shares": {"O": 0.95, "Si": 0.0, "Hf": 0.05, "Zr": 0.0, "Ac": 0.0}, "lowest_empty_state_shares": {"O": 0.41, "Si": 0.0, "Hf": 0.42, "Zr": 0.16, "Ac": 0.01}, "threshold_shift_V": 0.143, "largest_force_left_eV_per_angstrom": 0.104, "dopants": {"Ac": {"effective_coordination_number": 5.69, "oxygen_bond_angstrom": 2.602, "share_of_its_oxygens_on_Si": 0.55, "share_of_its_oxygens_on_Hf": 0.45}, "Zr": {"effective_coordination_number": 5.91, "oxygen_bond_angstrom": 2.123, "share_of_its_oxygens_on_Si": 0.24, "share_of_its_oxygens_on_Hf": 0.81}}, "Si_O_Si_bridges": 41, "oxygens_on_one_Si": 14, "O_O_bonds": 0}, "structure_from_the_learned_potentials": {"cell_angstrom": [10.5, 10.5, 29.0], "elements": "O O O O O O O O O Si O O Si Si O Si Si Si O O O O O O O Si O O O O O Si O O O O O O O O O O Si Si Si O Si O O O Si O O O Si Si O O Si Si Si O Si O Si Si O O Si O Si Si O Hf O O Hf Hf Hf O O Hf Hf O O O O Hf O O O O Hf Hf Hf Hf Hf O O O O Hf Hf O O O Hf O Hf O O O Hf Hf O O Hf O O Hf O Hf O O O Hf Hf O O O O O O Hf O O O O O O O O O O Zr Zr O O Ac O O Ac O O Zr O Ac O O O O O O O Zr Ac", "tags": "0110111011010100010100100010011100100001110011011111110100010000010011112111221212211112112211111122211222221222112122222212122111112212221211111111111111111111111111", "positions_angstrom": [[2.528, 2.356, 7.621], [2.544, 8.045, 10.697], [9.635, 0.109, 10.574], [9.384, 2.866, 5.348], [2.275, 2.868, 12.28], [10.272, 3.975, 11.675], [1.384, 8.309, 14.61], [5.701, 1.542, 8.006], [4.026, 2.135, 10.097], [1.431, 7.345, 9.769], [9.777, 0.232, 5.618], [1.042, 5.93, 10.438], [1.121, 2.605, 8.395], [9.423, 0.535, 12.124], [4.651, 5.591, 5.078], [5.046, 5.304, 8.233], [5.757, 1.38, 6.394], [10.419, 9.734, 9.441], [10.267, 6.33, 7.434], [3.45, 4.559, 10.789], [6.161, 8.542, 7.736], [0.676, 4.146, 8.238], [6.978, 3.292, 14.827], [8.3, 8.687, 6.066], [2.06, 7.514, 8.219], [2.782, 2.344, 6.002], [3.577, 10.243, 11.539], [6.246, 7.569, 5.293], [6.214, 5.723, 7.201], [0.019, 8.166, 9.848], [1.532, 10.188, 9.509], [10.075, 5.481, 11.034], [2.756, 3.814, 5.315], [6.211, 10.37, 5.919], [6.585, 1.954, 10.367], [10.495, 1.789, 7.554], [9.468, 9.701, 8.072], [2.093, 6.323, 5.909], [4.251, 1.66, 5.78], [4.077, 9.335, 9.058], [1.495, 2.524, 9.966], [5.905, 8.371, 10.684], [6.706, 8.83, 6.239], [8.045, 3.649, 5.935], [2.947, 9.593, 10.23], [4.295, 3.967, 14.13], [3.29, 5.213, 5.897], [7.144, 7.841, 13.595], [8.148, 1.53, 12.295], [4.908, 6.631, 9.199], [2.86, 3.071, 10.743], [5.572, 4.027, 9.078], [5.686, 1.957, 12.883], [9.475, 6.531, 12.097], [1.117, 7.121, 6.948], [6.888, 2.503, 11.859], [1.428, 1.684, 5.354], [7.371, 4.934, 5.106], [9.78, 4.975, 8.2], [0.686, 3.002, 12.588], [6.162, 5.963, 5.596], [6.855, 2.518, 5.958], [9.676, 9.382, 6.502], [8.59, 4.231, 7.375], [10.389, 1.69, 5.922], [5.336, 8.29, 9.15], [3.717, 4.89, 7.427], [0.492, 8.458, 6.256], [5.484, 2.852, 14.271], [9.18, 5.271, 9.682], [5.43, 2.411, 9.333], [2.908, 7.657, 14.687], [3.569, 9.068, 23.922], [2.425, 3.988, 15.133], [1.42, 3.126, 19.024], [9.608, 6.467, 17.951], [1.82, 2.667, 23.491], [1.821, 7.916, 23.489], [1.718, 7.094, 19.794], [7.072, 6.627, 23.858], [7.243, 7.884, 19.394], [3.569, 5.252, 22.391], [5.32, 7.915, 23.49], [3.819, 2.38, 19.069], [7.23, 5.452, 20.158], [3.482, 3.778, 16.818], [10.5, 5.483, 20.237], [0.074, 0.002, 22.39], [7.053, 0.032, 20.26], [3.919, 7.508, 13.418], [0.068, 3.817, 23.915], [5.319, 9.382, 22.102], [1.922, 1.242, 19.664], [3.865, 1.722, 16.954], [5.407, 1.103, 19.705], [8.663, 1.256, 19.746], [5.423, 6.811, 19.607], [3.521, 8.007, 19.607], [0.071, 6.628, 23.858], [3.571, 1.377, 23.864], [1.821, 4.131, 22.1], [9.038, 7.72, 13.667], [8.979, 7.015, 19.883], [8.822, 9.386, 22.098], [1.822, 1.405, 21.91], [8.823, 6.657, 21.903], [8.82, 2.665, 23.484], [0.071, 9.069, 23.915], [10.417, 4.441, 18.44], [7.067, 3.816, 23.911], [5.317, 1.403, 21.904], [7.071, 1.376, 23.854], [7.036, 3.943, 18.712], [3.575, 8.961, 17.76], [5.32, 6.654, 21.906], [3.672, 8.682, 15.735], [5.318, 2.666, 23.485], [8.82, 4.134, 22.096], [8.826, 1.406, 21.902], [0.07, 5.251, 22.389], [1.823, 6.653, 21.906], [7.07, 10.5, 22.389], [0.068, 0.556, 20.097], [3.57, 3.818, 23.917], [9.102, 3.135, 19.224], [7.069, 5.251, 22.389], [3.57, 0.0, 22.395], [2.336, 1.949, 15.488], [9.461, 6.087, 14.887], [5.222, 7.736, 17.784], [8.249, 0.558, 17.835], [1.756, 5.658, 18.322], [1.823, 9.38, 22.098], [8.822, 7.918, 23.486], [3.579, 0.21, 20.308], [3.57, 6.626, 23.861], [0.07, 1.376, 23.861], [5.318, 4.132, 22.095], [1.635, 8.127, 17.622], [7.071, 9.067, 23.914], [3.528, 5.569, 20.314], [2.346, 0.426, 17.772], [4.936, 0.059, 17.886], [8.379, 4.19, 17.115], [9.247, 4.077, 15.327], [0.482, 6.989, 16.364], [0.613, 3.678, 14.066], [9.602, 8.511, 15.797], [5.436, 9.572, 12.836], [5.086, 1.664, 15.331], [7.04, 10.346, 15.382], [0.497, 0.172, 15.292], [9.301, 1.989, 15.517], [6.833, 2.534, 20.07], [3.27, 4.34, 18.771], [5.29, 5.064, 18.529], [5.076, 5.809, 11.819], [6.028, 2.412, 17.656], [2.398, 6.16, 15.296], [0.497, 4.495, 16.423], [0.058, 8.162, 20.022], [6.813, 4.092, 11.991], [9.445, 9.759, 13.134], [0.165, 1.451, 12.716], [7.338, 1.563, 16.198], [7.376, 8.736, 17.052]]}, "structure_after_r2SCAN": {"cell_angstrom": [10.5, 10.5, 29.0], "elements": "O O O O O O O O O Si O O Si Si O Si Si Si O O O O O O O Si O O O O O Si O O O O O O O O O O Si Si Si O Si O O O Si O O O Si Si O O Si Si Si O Si O Si Si O O Si O Si Si O Hf O O Hf Hf Hf O O Hf Hf O O O O Hf O O O O Hf Hf Hf Hf Hf O O O O Hf Hf O O O Hf O Hf O O O Hf Hf O O Hf O O Hf O Hf O O O Hf Hf O O O O O O Hf O O O O O O O O O O Zr Zr O O Ac O O Ac O O Zr O Ac O O O O O O O Zr Ac", "tags": "0110111011010100010100100010011100100001110011011111110100010000010011112111221212211112112211111122211222221222112122222212122111112212221211111111111111111111111111", "positions_angstrom": [[2.528, 2.356, 7.621], [2.504, 8.054, 10.695], [9.544, 0.024, 10.487], [9.384, 2.866, 5.348], [2.307, 2.957, 12.261], [10.263, 3.842, 11.432], [1.192, 7.926, 14.267], [5.701, 1.542, 8.006], [4.15, 2.151, 10.132], [1.436, 7.317, 9.761], [9.777, 0.232, 5.618], [1.06, 5.872, 10.372], [1.121, 2.605, 8.395], [9.466, 0.436, 12.037], [4.651, 5.591, 5.078], [5.046, 5.304, 8.233], [5.757, 1.38, 6.394], [10.41, 9.678, 9.417], [10.267, 6.33, 7.434], [3.54, 4.597, 10.733], [6.161, 8.542, 7.736], [0.676, 4.146, 8.238], [6.959, 3.114, 14.64], [8.3, 8.687, 6.066], [2.06, 7.514, 8.219], [2.782, 2.344, 6.002], [3.475, 10.286, 11.526], [6.246, 7.569, 5.293], [6.214, 5.723, 7.201], [0.011, 8.115, 9.817], [1.497, 10.176, 9.476], [10.094, 5.401, 10.944], [2.756, 3.814, 5.315], [6.211, 10.37, 5.919], [6.8, 2.02, 10.211], [10.495, 1.789, 7.554], [9.468, 9.701, 8.072], [2.093, 6.323, 5.909], [4.251, 1.66, 5.78], [4.054, 9.329, 9.059], [1.594, 2.528, 9.954], [5.922, 8.369, 10.652], [6.706, 8.83, 6.239], [8.045, 3.649, 5.935], [2.906, 9.59, 10.218], [4.371, 3.866, 13.821], [3.29, 5.213, 5.897], [7.128, 7.654, 13.571], [8.264, 1.499, 12.261], [4.884, 6.645, 9.164], [2.969, 3.119, 10.711], [5.628, 4.05, 9.063], [5.77, 1.869, 12.605], [9.512, 6.429, 12.004], [1.117, 7.121, 6.948], [7.056, 2.471, 11.737], [1.428, 1.684, 5.354], [7.371, 4.934, 5.106], [9.78, 4.975, 8.2], [0.667, 2.877, 12.352], [6.162, 5.963, 5.596], [6.855, 2.518, 5.958], [9.676, 9.382, 6.502], [8.59, 4.231, 7.375], [10.389, 1.69, 5.922], [5.322, 8.296, 9.141], [3.717, 4.89, 7.427], [0.492, 8.458, 6.256], [5.501, 2.719, 13.993], [9.135, 5.287, 9.638], [5.524, 2.438, 9.32], [2.764, 7.417, 14.367], [3.433, 8.778, 23.484], [2.436, 3.747, 14.634], [1.293, 2.891, 18.62], [9.508, 6.241, 17.606], [1.684, 2.377, 23.053], [1.684, 7.626, 23.051], [1.568, 6.856, 19.372], [6.936, 6.337, 23.42], [7.076, 7.591, 18.946], [3.433, 4.962, 21.953], [5.184, 7.625, 23.052], [3.68, 2.137, 18.65], [7.102, 5.183, 19.758], [3.402, 3.537, 16.385], [10.368, 5.229, 19.832], [-0.063, -0.288, 21.953], [6.899, -0.251, 19.832], [3.869, 7.322, 13.19], [-0.068, 3.528, 23.477], [5.183, 9.092, 21.664], [1.794, 1.015, 19.249], [3.757, 1.488, 16.536], [5.292, 0.862, 19.268], [8.535, 0.946, 19.321], [5.261, 6.534, 19.179], [3.398, 7.747, 19.266], [-0.065, 6.338, 23.42], [3.435, 1.088, 23.426], [1.684, 3.841, 21.662], [9.044, 7.608, 13.542], [8.837, 6.781, 19.468], [8.686, 9.096, 21.66], [1.686, 1.115, 21.472], [8.687, 6.367, 21.466], [8.684, 2.375, 23.046], [-0.065, 8.78, 23.478], [10.25, 4.174, 18.064], [6.931, 3.526, 23.473], [5.181, 1.113, 21.466], [6.935, 1.086, 23.417], [6.912, 3.682, 18.34], [3.417, 8.732, 17.431], [5.184, 6.364, 21.468], [3.404, 8.58, 15.379], [5.182, 2.376, 23.047], [8.683, 3.845, 21.658], [8.69, 1.116, 21.464], [-0.067, 4.961, 21.951], [1.686, 6.363, 21.468], [6.934, 10.21, 21.951], [-0.049, 0.286, 19.662], [3.434, 3.529, 23.479], [8.985, 2.799, 18.804], [6.933, 4.962, 21.951], [3.434, -0.289, 21.957], [2.304, 1.73, 15.064], [9.384, 5.867, 14.652], [4.998, 7.448, 17.36], [8.151, 0.21, 17.433], [1.618, 5.439, 17.89], [1.687, 9.09, 21.66], [8.685, 7.628, 23.048], [3.445, -0.053, 19.856], [3.434, 6.336, 23.423], [-0.066, 1.087, 23.423], [5.182, 3.843, 21.657], [1.501, 7.909, 17.322], [6.934, 8.778, 23.477], [3.393, 5.284, 19.88], [2.165, 0.212, 17.352], [4.787, -0.183, 17.461], [8.276, 4.046, 16.826], [9.114, 3.849, 14.991], [0.412, 6.611, 16.048], [0.48, 3.527, 13.824], [9.514, 8.27, 15.539], [5.33, 9.558, 12.871], [5.024, 1.475, 14.947], [6.885, 10.132, 14.966], [0.482, -0.124, 15.203], [9.228, 1.763, 15.281], [6.737, 2.259, 19.698], [3.118, 4.094, 18.31], [5.169, 4.792, 18.113], [5.319, 5.842, 11.744], [5.937, 2.121, 17.311], [2.362, 5.894, 14.989], [0.345, 4.289, 16.112], [-0.086, 7.914, 19.69], [7.048, 4.041, 11.985], [9.464, 9.661, 13.029], [0.297, 1.3, 12.444], [7.287, 1.279, 15.877], [7.188, 8.365, 16.559]]}, "run_times": ["melt and quench of 2 cells with the learned potential PET-MAD, 64 runs (166 atoms): 3,029 to 5,940 s each on 4 vCPUs (AMD EPYC, Intel Xeon).", "r²SCAN relaxation, 128 runs (166 atoms): 300 to 3,095 s each on 16 vCPUs (AMD EPYC, Intel Xeon).", "HSE06 single point, 4 runs (166 atoms): 790 to 1,558 s each on 16 vCPUs (AMD EPYC, Intel Xeon)."]}